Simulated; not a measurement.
{"material": "amorphous Nb₀.₈Zr₀.₂O₂.₄ on monolayer WSe₂", "family": "amorphous insulators on monolayer channels", "design": {"channel": "WSe2", "host": "Nb", "guest": "Zr", "share": 0.2, "nitrogen": 0}, "what": "one periodic stack of amorphous Nb₀.₈Zr₀.₂O₂.₄ and monolayer WSe₂, with two interfaces", "formula": "Nb28W12Zr7H8O88Se24", "method": "A stack is periodic, with one perfect trigonal prismatic sheet of 12 formula units between the two faces of a film of the insulator. The film was melted and quenched alone by the learned potential PET-MAD, with every mass set to 25 u, and four hydrogens on each face, which extra anions balance (two H₂O in an oxide). Restraints kept it within 21 Å, the anions apart, and each hydrogen on an anion near its face. That potential, with D3's dispersion, laid the sheet on the film and set the stack's height. Then r²SCAN+rVV10 relaxed its atoms for up to about eight steps at Γ, and r²SCAN at one other k-point lined up the sheet and the film's middle by the potentials at their atoms. The insulator's edges are medians over 6 cells of the glass alone, which PET-MAD quenched and r²SCAN relaxed. They are from PBE0 with 1/ε∞ of exact exchange, in one snapshot of PET-MAD's zero-point and 300 K vibrations. The sheet is cut from the 2H crystal, as r²SCAN+rVV10 relaxes that. Its edges are the free sheet's in HSE06, each moved as spin–orbit coupling moves r²SCAN's. The code is our DFT code, but for the crystal, the spin–orbit shifts and the glass's ε∞, which are VASP's.", "check_against_measurements": {"summary": "This method failed its check, against 20 barriers for holes by photoemission on MoS₂ and WS₂ of one or more layers. A change of insulator was 1.31 eV off (root mean square), where 0.5 was allowed and predicting no change gives 1.28. The values were 1.0 eV off, and the worst, one each of TiO₂ and ZnO, 2.5 eV. Three changes of channel on silica were 0.95 eV off, against 0.57. Six conduction edges by internal photoemission were from 0.4 eV too low to 1.4 eV too high. These figures are from before hydrogen was tethered to the anions in the melt. The channel's gap, which the barrier for electrons subtracts, is unchecked, as are the density, the permittivity and the bonds.", "properties": {}}, "caveats": ["The barriers rest on the dipoles of the film's faces, which the potential and the assumed amount of hydrogen set, and the standard errors leave that out. The potential feels no long-range field, and nothing keeps a film unpolarised. So a stack's barriers are for the film's middle, between faces whose own can differ by 2 eV. An insulator that is grown on a sheet may meet it quite differently, and its screening of the sheet's gap isn't included.", "A stack has a gap if r²SCAN gives it over 0.3 eV at its one k-point. The others are averaged in, and the mean is unsound if they are the majority.", "By our own rule, a cell is partly crystallised if its cations' strongest Bragg peak is over half a perfect crystal's. Glassy ones have 0.15 to 0.4 of it, and some lie between.", "The hybrid's gaps of these glasses can miss those of real films by about 2 eV either way. Silica's is 9.9 eV against a measured 8.9 (Afanas'ev and Stesmans, 2000).", "The quick quench leaves defects in some films, such as molecules of water, or silicon with under four anions."], "this_stack": {"electron_barrier_ev": 0.133, "hole_barrier_ev": 3.22, "r2scan_gap_at_one_k_point_ev": 1.573}, "mean_of_all_stacks": {"electron_barrier_ev": -0.336, "hole_barrier_ev": 3.692, "percent_with_a_gap": 93.75}, "partly_crystallised": false, "strongest_bragg_peak_of_the_cations": 0.362, "closest_pair_across_without_hydrogen": {"atoms": "Se–O", "angstrom": 2.99}, "hydrogens_on_no_anion": 0, "oxygens_with_two_or_more_hydrogens": 1, "quench_ps": 15.0, "structure_from_learned_potential": {"lattice_angstrom": [[11.424, 0.0, 0.0], [-5.712, 9.894, 0.0], [0.0, 0.0, 24.424]], "sites_fractional": [["W", 0.1742, 0.6639, 0.0749], ["Se", 0.8413, 0.332, 0.0065], ["Se", 0.8408, 0.3316, 0.143], ["W", 0.3406, 0.9987, 0.0743], ["Se", 0.0089, 0.6656, 0.0076], ["Se", 0.0073, 0.6642, 0.1432], ["W", 0.1741, 0.1661, 0.0749], ["Se", 0.8425, 0.8325, 0.0076], ["Se", 0.8403, 0.8315, 0.1431], ["W", 0.341, 0.4985, 0.0746], ["Se", 0.0078, 0.1653, 0.0065], ["Se", 0.0078, 0.1658, 0.1432], ["W", 0.5084, 0.8312, 0.0744], ["Se", 0.1744, 0.4982, 0.0065], ["Se", 0.1743, 0.498, 0.1431], ["W", 0.5077, 0.3321, 0.0743], ["Se", 0.1733, 0.9988, 0.0074], ["Se", 0.1744, 0.9996, 0.1428], ["W", 0.6739, 0.665, 0.0745], ["Se", 0.3408, 0.3315, 0.0064], ["Se", 0.3417, 0.3327, 0.1428], ["W", 0.8417, 0.9994, 0.0751], ["Se", 0.5078, 0.6647, 0.0063], ["Se", 0.5079, 0.665, 0.1427], ["W", 0.6747, 0.1653, 0.0746], ["Se", 0.341, 0.8314, 0.0067], ["Se", 0.3413, 0.8306, 0.1416], ["W", 0.8409, 0.4979, 0.0748], ["Se", 0.5073, 0.1643, 0.0062], ["Se", 0.5079, 0.1657, 0.1421], ["W", 0.0083, 0.8322, 0.0756], ["Se", 0.6749, 0.4987, 0.0063], ["Se", 0.674, 0.4989, 0.1421], ["W", 0.0078, 0.3318, 0.0748], ["Se", 0.6751, 0.9985, 0.0066], ["Se", 0.6742, 0.9986, 0.1426], ["O", 0.5728, 0.3832, 0.509], ["Nb", 0.5274, 0.718, 0.3529], ["Nb", 0.9672, 0.7909, 0.5031], ["O", 0.6449, 0.4112, 0.3899], ["O", 0.0277, 0.2792, 0.3502], ["Nb", 0.6539, 0.5264, 0.3251], ["O", 0.2775, 0.9554, 0.9042], ["O", 0.1429, 0.227, 0.4475], ["O", 0.321, 0.9714, 0.2508], ["O", 0.1973, 0.7938, 0.6122], ["Zr", 0.9593, 0.3643, 0.4056], ["O", 0.8209, 0.2043, 0.765], ["O", 0.8463, 0.8487, 0.4992], ["O", 0.159, 0.4526, 0.4291], ["O", 0.9137, 0.2268, 0.4763], ["O", 0.1844, 0.8172, 0.5061], ["O", 0.3047, 0.9815, 0.6778], ["O", 0.3186, 0.1189, 0.4295], ["O", 0.5713, 0.0209, 0.7118], ["O", 0.8641, 0.0841, 0.2654], ["O", 0.1577, 0.5705, 0.6243], ["O", 0.2665, 0.4829, 0.8291], ["Zr", 0.9435, 0.0611, 0.4931], ["O", 0.9761, 0.5237, 0.3658], ["Zr", 0.3504, 0.9907, 0.4771], ["O", 0.7267, 0.9899, 0.477], ["Nb", 0.6011, 0.734, 0.6326], ["O", 0.0881, 0.9819, 0.4768], ["O", 0.4362, 0.0967, 0.3359], ["Nb", 0.5338, 0.2475, 0.5775], ["O", 0.6853, 0.2428, 0.5375], ["Nb", 0.7863, 0.4663, 0.5173], ["Nb", 0.1328, 0.0548, 0.3984], ["O", 0.9426, 0.0331, 0.6957], ["O", 0.378, 0.0232, 0.789], ["O", 0.5623, 0.8487, 0.8212], ["Nb", 0.176, 0.3716, 0.5007], ["O", 0.3298, 0.422, 0.7216], ["O", 0.0278, 0.8724, 0.5783], ["O", 0.1713, 0.3314, 0.6443], ["O", 0.3243, 0.8757, 0.408], ["O", 0.1083, 0.18, 0.7862], ["O", 0.8839, 0.0193, 0.5775], ["O", 0.0949, 0.428, 0.7289], ["O", 0.3607, 0.7351, 0.5313], ["O", 0.4188, 0.594, 0.6368], ["Nb", 0.4706, 0.2528, 0.3788], ["O", 0.655, 0.8341, 0.6959], ["O", 0.5554, 0.1681, 0.4347], ["Nb", 0.9968, 0.1421, 0.6262], ["O", 0.4442, 0.8243, 0.3187], ["O", 0.8752, 0.1918, 0.656], ["Nb", 0.4553, 0.0901, 0.7168], ["O", 0.4188, 0.3265, 0.6003], ["Nb", 0.2692, 0.3462, 0.7906], ["O", 0.7234, 0.466, 0.2653], ["O", 0.3775, 0.2305, 0.7207], ["Nb", 0.248, 0.8954, 0.8374], ["O", 0.7698, 0.5632, 0.7475], ["O", 0.9615, 0.6129, 0.5381], ["O", 0.8758, 0.6593, 0.8931], ["O", 0.3897, 0.0976, 0.5494], ["O", 0.5837, 0.4659, 0.688], ["O", 0.4851, 0.3561, 0.3134], ["O", 0.1177, 0.4933, 0.5272], ["Nb", 0.6971, 0.1535, 0.4684], ["O", 0.522, 0.9852, 0.4973], ["O", 0.607, 0.6181, 0.3981], ["Zr", 0.7592, 0.0442, 0.7145], ["Zr", 0.8447, 0.0734, 0.3463], ["O", 0.4974, 0.7647, 0.4277], ["O", 0.2954, 0.7586, 0.8424], ["O", 0.1653, 0.7455, 0.3114], ["Nb", 0.5721, 0.4108, 0.7629], ["Nb", 0.5471, 0.5142, 0.4668], ["Nb", 0.0087, 0.6996, 0.358], ["O", 0.3537, 0.553, 0.3437], ["O", 0.6055, 0.2748, 0.7586], ["O", 0.9468, 0.0194, 0.4001], ["Nb", 0.3341, 0.8941, 0.3341], ["O", 0.0674, 0.7449, 0.8122], ["Nb", 0.3066, 0.275, 0.6588], ["Nb", 0.2442, 0.5287, 0.6737], ["O", 0.9911, 0.7299, 0.4318], ["O", 0.8502, 0.6718, 0.3276], ["O", 0.6904, 0.8866, 0.3446], ["Zr", 0.2353, 0.3702, 0.3734], ["O", 0.1238, 0.9158, 0.3579], ["O", 0.8655, 0.7923, 0.7953], ["O", 0.8161, 0.9739, 0.7845], ["O", 0.7083, 0.7637, 0.8897], ["O", 0.5458, 0.1989, 0.6469], ["O", 0.8185, 0.3792, 0.459], ["O", 0.5733, 0.6656, 0.5081], ["O", 0.7726, 0.1781, 0.3888], ["Nb", 0.9957, 0.9811, 0.7675], ["O", 0.3572, 0.4503, 0.5062], ["O", 0.2247, 0.1938, 0.347], ["Nb", 0.1848, 0.6765, 0.5506], ["O", 0.5469, 0.6273, 0.7877], ["Nb", 0.8867, 0.6279, 0.8143], ["O", 0.7251, 0.4474, 0.596], ["O", 0.1631, 0.1019, 0.6397], ["Nb", 0.1119, 0.8762, 0.6438], ["O", 0.6076, 0.8507, 0.5801], ["O", 0.417, 0.3418, 0.8182], ["Nb", 0.9156, 0.3786, 0.7403], ["Nb", 0.5534, 0.8242, 0.4992], ["Nb", 0.7758, 0.5555, 0.6622], ["O", 0.9175, 0.4783, 0.8017], ["O", 0.6788, 0.494, 0.8357], ["O", 0.0882, 0.2211, 0.5503], ["O", 0.9553, 0.7046, 0.6652], ["O", 0.7281, 0.6788, 0.6232], ["O", 0.4083, 0.3782, 0.4162], ["O", 0.5946, 0.6398, 0.2962], ["O", 0.846, 0.4305, 0.6837], ["Nb", 0.6856, 0.7899, 0.8151], ["O", 0.0809, 0.9223, 0.7232], ["O", 0.1131, 0.983, 0.8332], ["Zr", 0.3831, 0.6794, 0.7999], ["O", 0.322, 0.6745, 0.725], ["O", 0.763, 0.6012, 0.4847], ["H", 0.3879, 0.0663, 0.2488], ["H", 0.3265, 0.9266, 0.2177], ["H", 0.8047, 0.0029, 0.2456], ["H", 0.6572, 0.3802, 0.2504], ["H", 0.7679, 0.7269, 0.8983], ["H", 0.1516, 0.0626, 0.8558], ["H", 0.6358, 0.468, 0.871], ["H", 0.9626, 0.7267, 0.9074]]}, "structure_after_r2scan": {"lattice_angstrom": [[11.424, 0.0, 0.0], [-5.712, 9.894, 0.0], [0.0, 0.0, 24.424]], "sites_fractional": [["W", 0.1701, 0.6725, 0.0741], ["Se", 0.8367, 0.3407, 0.0053], ["Se", 0.8366, 0.3405, 0.1424], ["W", 0.3363, 0.0073, 0.0736], ["Se", 0.0051, 0.6749, 0.0067], ["Se", 0.0032, 0.6729, 0.1428], ["W", 0.17, 0.1746, 0.0741], ["Se", 0.8385, 0.8416, 0.0063], ["Se", 0.8361, 0.8403, 0.1427], ["W", 0.3372, 0.5077, 0.0738], ["Se", 0.0035, 0.174, 0.0054], ["Se", 0.0041, 0.175, 0.1425], ["W", 0.505, 0.8403, 0.0737], ["Se", 0.1703, 0.507, 0.0053], ["Se", 0.1702, 0.5063, 0.1425], ["W", 0.5035, 0.3407, 0.0736], ["Se", 0.1691, 0.0076, 0.006], ["Se", 0.17, 0.0085, 0.1425], ["W", 0.6698, 0.6738, 0.0737], ["Se", 0.3366, 0.3407, 0.0053], ["Se", 0.3375, 0.3413, 0.1423], ["W", 0.8375, 0.008, 0.0742], ["Se", 0.5036, 0.6738, 0.005], ["Se", 0.5039, 0.6736, 0.1425], ["W", 0.6704, 0.1738, 0.0737], ["Se", 0.3373, 0.84, 0.0057], ["Se", 0.3372, 0.839, 0.141], ["W", 0.8363, 0.5069, 0.0739], ["Se", 0.5029, 0.1732, 0.0052], ["Se", 0.5038, 0.1745, 0.1419], ["W", 0.0039, 0.8411, 0.0748], ["Se", 0.67, 0.5071, 0.0052], ["Se", 0.6696, 0.5074, 0.142], ["W", 0.0035, 0.3406, 0.0738], ["Se", 0.671, 0.0072, 0.0053], ["Se", 0.6703, 0.0074, 0.1423], ["O", 0.5754, 0.3803, 0.5077], ["Nb", 0.5315, 0.7176, 0.3519], ["Nb", 0.9676, 0.7891, 0.5043], ["O", 0.6428, 0.4091, 0.3915], ["O", 0.033, 0.2788, 0.3511], ["Nb", 0.6554, 0.5238, 0.3265], ["O", 0.2789, 0.9581, 0.903], ["O", 0.1473, 0.2274, 0.4482], ["O", 0.3176, 0.9719, 0.2527], ["O", 0.1974, 0.7901, 0.6121], ["Zr", 0.9644, 0.3645, 0.4071], ["O", 0.8151, 0.1981, 0.7676], ["O", 0.8471, 0.8491, 0.504], ["O", 0.1645, 0.4512, 0.4299], ["O", 0.9179, 0.2262, 0.4773], ["O", 0.1819, 0.815, 0.5067], ["O", 0.3058, 0.9804, 0.676], ["O", 0.3214, 0.1171, 0.4325], ["O", 0.5723, 0.0175, 0.7106], ["O", 0.8688, 0.0843, 0.2665], ["O", 0.1595, 0.5679, 0.6248], ["O", 0.266, 0.4831, 0.8297], ["Zr", 0.9439, 0.0597, 0.495], ["O", 0.9836, 0.5269, 0.369], ["Zr", 0.351, 0.9845, 0.4782], ["O", 0.7278, 0.9878, 0.4764], ["Nb", 0.6031, 0.7304, 0.6322], ["O", 0.0877, 0.9814, 0.4783], ["O", 0.4385, 0.0972, 0.3371], ["Nb", 0.5366, 0.2457, 0.5773], ["O", 0.6896, 0.2422, 0.5372], ["Nb", 0.7877, 0.4645, 0.5171], ["Nb", 0.1358, 0.0559, 0.4009], ["O", 0.9374, 0.0226, 0.6946], ["O", 0.3781, 0.0208, 0.7875], ["O", 0.568, 0.844, 0.8194], ["Nb", 0.1782, 0.3681, 0.5022], ["O", 0.3313, 0.4172, 0.7218], ["O", 0.0315, 0.8767, 0.5801], ["O", 0.1758, 0.3336, 0.6434], ["O", 0.3255, 0.8738, 0.4078], ["O", 0.1051, 0.1752, 0.7846], ["O", 0.8793, 0.0308, 0.5804], ["O", 0.1005, 0.4232, 0.7298], ["O", 0.3604, 0.736, 0.5302], ["O", 0.4207, 0.5888, 0.6376], ["Nb", 0.4679, 0.2497, 0.3795], ["O", 0.6546, 0.8282, 0.696], ["O", 0.5593, 0.1664, 0.434], ["Nb", 0.0019, 0.1448, 0.629], ["O", 0.4475, 0.8241, 0.3184], ["O", 0.8902, 0.2049, 0.665], ["Nb", 0.4563, 0.0867, 0.7163], ["O", 0.4216, 0.3245, 0.5985], ["Nb", 0.2636, 0.3444, 0.7909], ["O", 0.7292, 0.4625, 0.269], ["O", 0.3797, 0.2268, 0.7188], ["Nb", 0.2473, 0.8961, 0.8371], ["O", 0.7669, 0.5598, 0.7448], ["O", 0.9621, 0.6124, 0.5397], ["O", 0.8726, 0.6412, 0.8906], ["O", 0.3928, 0.0942, 0.5495], ["O", 0.5811, 0.4617, 0.6858], ["O", 0.4873, 0.3577, 0.3141], ["O", 0.1166, 0.4906, 0.5267], ["Nb", 0.6988, 0.1523, 0.468], ["O", 0.5256, 0.9855, 0.4983], ["O", 0.6102, 0.6173, 0.3981], ["Zr", 0.7595, 0.0392, 0.7172], ["Zr", 0.8482, 0.0733, 0.3465], ["O", 0.4998, 0.7627, 0.4279], ["O", 0.2986, 0.7618, 0.8427], ["O", 0.1676, 0.7473, 0.3116], ["Nb", 0.5671, 0.4058, 0.7613], ["Nb", 0.549, 0.5126, 0.4668], ["Nb", 0.0125, 0.7009, 0.3592], ["O", 0.3572, 0.5527, 0.3436], ["O", 0.604, 0.2721, 0.7572], ["O", 0.9503, 0.0207, 0.4012], ["Nb", 0.3375, 0.8939, 0.3336], ["O", 0.0678, 0.7394, 0.8119], ["Nb", 0.3131, 0.2786, 0.6583], ["Nb", 0.2483, 0.5295, 0.6749], ["O", 0.9906, 0.7323, 0.4331], ["O", 0.854, 0.6699, 0.329], ["O", 0.6939, 0.8876, 0.347], ["Zr", 0.2386, 0.3706, 0.3729], ["O", 0.1253, 0.916, 0.3604], ["O", 0.864, 0.7843, 0.7931], ["O", 0.8171, 0.9676, 0.785], ["O", 0.7045, 0.7483, 0.8884], ["O", 0.5484, 0.1967, 0.6464], ["O", 0.8214, 0.3785, 0.4586], ["O", 0.5744, 0.6635, 0.5081], ["O", 0.7779, 0.1799, 0.3894], ["Nb", 0.9951, 0.9767, 0.7677], ["O", 0.3591, 0.4483, 0.5074], ["O", 0.2388, 0.195, 0.3499], ["Nb", 0.1835, 0.6728, 0.551], ["O", 0.5441, 0.6185, 0.786], ["Nb", 0.8884, 0.6189, 0.8117], ["O", 0.7237, 0.4439, 0.5948], ["O", 0.1642, 0.1061, 0.6416], ["Nb", 0.1128, 0.8731, 0.6446], ["O", 0.6087, 0.8471, 0.5799], ["O", 0.4112, 0.3369, 0.8161], ["Nb", 0.9154, 0.3634, 0.7343], ["Nb", 0.5539, 0.8225, 0.499], ["Nb", 0.7765, 0.5513, 0.662], ["O", 0.9156, 0.4714, 0.7936], ["O", 0.6774, 0.489, 0.8326], ["O", 0.0926, 0.2162, 0.5513], ["O", 0.9568, 0.7008, 0.6655], ["O", 0.7309, 0.6767, 0.6225], ["O", 0.4089, 0.3793, 0.4175], ["O", 0.6003, 0.6419, 0.2969], ["O", 0.8436, 0.4248, 0.6815], ["Nb", 0.6857, 0.7773, 0.8141], ["O", 0.0841, 0.9204, 0.7243], ["O", 0.1077, 0.9775, 0.8342], ["Zr", 0.3841, 0.6798, 0.8015], ["O", 0.325, 0.6748, 0.7257], ["O", 0.7651, 0.6006, 0.4853], ["H", 0.3774, 0.0674, 0.2469], ["H", 0.3056, 0.9235, 0.2185], ["H", 0.8167, 0.0086, 0.2426], ["H", 0.6675, 0.376, 0.2531], ["H", 0.7635, 0.7114, 0.8981], ["H", 0.1371, 0.0486, 0.861], ["H", 0.6385, 0.4604, 0.8685], ["H", 0.957, 0.7008, 0.909]]}, "definitions": "The barrier for holes is the channel's valence edge less the insulator's, and that for electrons is the insulator's conduction edge less the channel's. By our own rule, the glass's valence edge passes over one filled level for every 20 anions, which in oxides usually puts it 0.2 to 0.7 eV under the highest, and with nitrogen can put it further. Its conduction edge passes over up to as many empty levels that are spread over fewer than ten atoms.", "run_times": ["r²SCAN and HSE06 on the channel in our DFT code, 2 runs (3 to 12 atoms): 24 to 45 s each on 16 vCPUs (AMD EPYC, Intel Xeon).", "melt, quench and vibrations of the glass with PET-MAD, 6 runs (102 atoms): 2,192 to 2,818 s each on 4 vCPUs (AMD EPYC).", "r²SCAN relaxation of the glass in our DFT code, 6 runs (102 atoms): 332 to 921 s each on 16 vCPUs (AMD EPYC, Intel Xeon).", "levels of the glass in our DFT code, once with HSE06 and twice with dielectric-dependent PBE0, 6 runs (102 atoms): 300 to 539 s each on 16 vCPUs (AMD EPYC).", "melt and quench of the film with PET-MAD, 16 runs (131 atoms): 1,866 to 2,802 s each on 4 vCPUs (AMD EPYC).", "relaxation of the sheet on the film with PET-MAD and D3, 16 runs (167 atoms): 266 to 1,051 s each on 4 vCPUs (AMD EPYC).", "r²SCAN+rVV10 relaxation of the stack in our DFT code, 16 runs (167 atoms): 84 to 233 s each on 16 vCPUs (AMD EPYC, Intel Xeon)."]}